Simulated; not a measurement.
{"formula": "ScZn11Si", "space_group": "C2/m", "property": "Bader charges", "method": {"name": "r²SCAN, with Bader's analysis of the density", "program": "our DFT code", "known_error": "In our tests on over 100 crystals, our DFT code's and VASP's mean charges of an element differed by 0.01 e in the median, and by about 0.3 e at most, in perchlorates, where our DFT code's match a calculation with all the electrons."}, "notes": ["Sites are numbered by element in the order of the structure's list, and are given only where an element's atoms differ by 0.05 e or more.", "A Bader charge is not an oxidation state: in a salt it's usually smaller, and in an alloy it also counts how the atoms share the space.", "Our own script averages the atoms' charges, and gives any maximum of the density on a bond between two like atoms of a non-metal or metalloid to those atoms.", "Electrons between the atoms, as in an electride, count as an atom's unless the density has a maximum there."], "structure": {"cell": {"a": 5.147, "b": 12.255, "c": 6.612, "beta": 112.95}, "sites": [["Sc", "2a", 0, 0, 0], ["Zn", "2d", 0, 0.5, 0.5], ["Zn", "4e", 0.25, 0.25, 0], ["Zn", "8j", 0.1049, 0.3923, 0.2146], ["Zn", "8j", 0.1811, 0.1768, 0.3523], ["Si", "2c", 0, 0, 0.5]], "relaxed_in": "r²SCAN", "starting_structure": "a calculated one from the Alexandria database"}, "values": {"mean_charges_e": {"Sc": 1.51, "Zn": -0.09, "Si": -0.54}, "charges_of_unlike_sites_e": {"Zn1": -0.09, "Zn2": -0.12, "Zn3": -0.12, "Zn4": -0.04}, "mean_basin_volumes_Å3": {"Sc": 12.8, "Zn": 14.7, "Si": 17.5}}, "ground_state": {"method": "r²SCAN", "program": "our DFT code", "energy_above_hull_meV_per_atom": 79, "magnetic_order": "none"}, "run_times": {"this_property": ["Our DFT code, r²SCAN single point with Bader charges (13 atoms, 480 k-points): 24 s on 16 vCPUs (Intel Xeon)."]}}